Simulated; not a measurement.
{"formula": "C10H6N4O5Zn", "space_group": "P-1", "property": "spin–orbit splittings at the band edges", "method": {"name": "r²SCAN with spin–orbit coupling", "program": "dft", "known_error": "In our tests on 11 semiconductors with no atom heavier than tellurium, r²SCAN's split-off energies were typically 5% under the measured ones (in Carrier and Wei, arXiv:cond-mat/0403409), while its gaps are usually too narrow, and its spin splittings have had only one test against measurement (Sakano et al., arXiv:1205.3005)."}, "notes": ["The bands, and so the gap, were made self-consistent with spin–orbit coupling, with no atom moved.", "The crystal has an inversion, which with time reversal keeps every level twofold, so no band's spins are split.", "Coordinates of k are in the reciprocal axes of the conventional cell.", "The remaining notes are on the crystal's structure and ground state.", "The gap in r²SCAN+rVV10 is typically 20 to 30% too narrow, by our tests."], "structure": {"cell": {"a": 7.126, "b": 7.85, "c": 9.744, "alpha": 111.59, "beta": 107.33, "gamma": 92.09}, "sites": [["Zn", "2i", 0.0492, 0.3473, 0.1054], ["C", "2i", 0.0339, 0.1191, 0.4295], ["C", "2i", 0.0771, 0.2435, 0.3587], ["C", "2i", 0.0887, 0.0523, 0.6612], ["C", "2i", 0.1228, 0.1719, 0.5926], ["C", "2i", 0.2234, 0.7403, 0.212], ["C", "2i", 0.2484, 0.3536, 0.6853], ["C", "2i", 0.3702, 0.8685, 0.3592], ["C", "2i", 0.3966, 0.8411, 0.4964], ["C", "2i", 0.4519, 0.0443, 0.2147], ["C", "2i", 0.4749, 0.027, 0.3626], ["O", "2i", -0.0031, 0.8101, 0.7926], ["O", "2i", 0.1076, 0.6124, 0.2111], ["O", "2i", 0.2724, 0.2931, 0.0242], ["O", "2i", 0.3363, 0.4205, 0.8305], ["O", "2i", 0.4504, 0.8286, 0.7974], ["N", "2i", 0.1915, 0.4055, 0.4443], ["N", "2i", 0.2001, 0.767, 0.082], ["N", "2i", 0.2681, 0.4532, 0.602], ["N", "2i", 0.3208, 0.9103, 0.0867], ["H", "2i", 0.1545, 0.0917, 0.7861], ["H", "2i", 0.303, 0.3509, 0.9549], ["H", "2i", 0.2989, 0.9128, -0.0209], ["H", "2i", 0.3135, 0.7186, 0.4902], ["H", "2i", 0.3454, 0.5856, 0.6637], ["H", "2i", 0.3962, 0.2723, 0.0892]], "relaxed_in": "r²SCAN+rVV10", "starting_structure": "a measured one from the Crystallography Open Database"}, "values": {"r²SCAN_gap_without_the_coupling_eV": 1.89, "r²SCAN_gap_with_the_coupling_eV": 1.89, "valence_top_at": "zone-boundary point k = (0, 0, 0.5)", "conduction_bottom_at": "zone-boundary point k = (0, 0, 0.5)", "valence_spin_splitting_meV": 0, "valence_spin_splitting_coefficient_α_eV_Å": 0, "conduction_spin_splitting_meV": 0, "conduction_spin_splitting_coefficient_α_eV_Å": 0}, "ground_state": {"method": "r²SCAN+rVV10", "program": "dft", "energy_above_hull_meV_per_atom": 207, "magnetic_order": "none"}, "notes_on_the_results": {"notes": ["Without the coupling, neither edge is a threefold level that lies clear of the other bands, so no split-off energy is given."]}, "run_times": {"this_property": ["r²SCAN single point, 2 runs (52 atoms): 17 s (36 k-points) and 29 s (96 k-points) on 16 vCPUs (AMD EPYC).", "r²SCAN single point with band energies, 2 runs (52 atoms, 36 k-points): 13 s (bands at 15 k-points) and 23 s (bands at 92 k-points) on 16 vCPUs (AMD EPYC).", "r²SCAN+SOC single point with band energies (52 atoms, 36 k-points, with a search for the band edges over many further k-points): 40 s on 16 vCPUs (AMD EPYC).", "Together these used 33 vCPU-minutes."]}}